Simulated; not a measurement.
{"formula": "Ti6GaAs2", "space_group": "P-62m", "property": "Bader charges", "method": {"name": "r²SCAN, with Bader's analysis of the density", "program": "our DFT code", "known_error": "In our tests on over 100 crystals, our DFT code's and VASP's mean charges of an element differed by 0.01 e in the median, and by about 0.3 e at most, in perchlorates, where our DFT code's match a calculation with all the electrons."}, "notes": ["A Bader charge is not an oxidation state: in a salt it's usually smaller, and in an alloy it also counts how the atoms share the space.", "Our own script averages the atoms' charges, and gives any maximum of the density on a bond between two like atoms of a non-metal or metalloid to those atoms.", "Electrons between the atoms, as in an electride, count as an atom's unless the density has a maximum there."], "structure": {"cell": {"a": 6.837, "c": 3.59}, "sites": [["Ti", "3f", 0.4098, 0, 0], ["Ti", "3g", 0.7456, 0, 0.5], ["Ga", "1a", 0, 0, 0], ["As", "2d", "1/3", "2/3", 0.5]], "relaxed_in": "r²SCAN", "starting_structure": "a calculated one from the Open Quantum Materials Database"}, "values": {"mean_charges_e": {"Ti": 1.0, "Ga": -2.09, "As": -1.96}, "mean_basin_volumes_Å3": {"Ti": 12.4, "Ga": 22.1, "As": 24.3}}, "ground_state": {"method": "r²SCAN", "program": "our DFT code", "energy_above_hull_meV_per_atom": 4, "magnetic_order": "none"}, "run_times": {"this_property": ["Our DFT code, r²SCAN single point with Bader charges (9 atoms, 896 k-points): 47 s on 4 vCPUs (AMD EPYC)."]}}